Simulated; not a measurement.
{"formula": "KBeF3", "space_group": "P2_12_12_1", "property": "lattice thermal conductivity", "of": {"temperature_K": 600}, "method": {"name": "the phonons' Boltzmann equation with three-phonon, four-phonon and isotope scattering, and wave-like tunnelling between branches, on forces from r²SCAN", "program": "The DFT code, phono3py 4.13 and FourPhonon 1.3, with our own scripts for the force constants", "known_error": "In our tests near 300 K, some in PBEsol, crystals that were too anharmonic for this method or had imaginary modes came out at 0.3 to 4 times the measured value."}, "notes": ["The crystal is taken as perfectly ordered, and any mixing of its elements on one kind of site, as in a solid solution, would usually lower the conductivity, and greatly if their masses differ widely.", "An element's sites are numbered in the order in which the structure lists them.", "Wavevectors q are in the reciprocal axes of the conventional cell.", "The remaining notes are on the crystal's structure and ground state.", "The gap of a halide in r²SCAN is typically 25 to 35% too narrow, by our tests."], "caution": "Some of these results are doubtful; see the notes after them.", "structure": {"cell": {"a": 4.463, "b": 5.442, "c": 11.956}, "sites": [["K", "4a", 0.2252, 0.1843, 0.3593], ["Be", "4a", 0.1607, 0.7976, 0.5711], ["F", "4a", 0.1892, 0.2834, 0.9558], ["F", "4a", 0.2318, 0.6146, 0.6621], ["F", "4a", 0.2346, 0.0641, 0.5939]], "relaxed_in": "r²SCAN", "starting_structure": "a calculated one from the Materials Project"}, "values": {"conductivity_W_per_m_K": null}, "ground_state": {"method": "r²SCAN", "program": "dft", "energy_above_hull_meV_per_atom": 0, "magnetic_order": "none"}, "notes_on_the_results": {"notes": ["The conductivity isn't settled, since at 600 K the calculated widths of its phonons are on average 34.9% of their frequencies, counting none as over 100%, and we trust this perturbation theory only up to 8%. Without four-phonon scattering, whose calculated rates are unsure once they are so high, the mean width would be 14.9%. The fitted force constants give no imaginary phonon.", "The solution itself came to 0.77 W/(m K), as a mean over directions. That and the figures below may be far off, and count as no values. In our tests, crystals that were too anharmonic mostly came out at 0.4 to 0.9 times their measured conductivities, but CuI at 4 times. The force constants were fitted to the forces in 70 randomly displaced supercells, with Born charges found by perturbation theory with r²SCAN.", "By direction, the solution came to 1.11 W/(m K) along a, 0.60 along b and 0.62 along c.", "The heat capacity is 2.62 MJ/(m³ K). In displacements as large as classical thermal motion's, the cubic forces are 28% of the harmonic ones. The strongest bonds set that figure, which says little of a loosely held atom. Over all the modes, most of which carry little heat, the phonons' widths are on average 34.9% of their frequencies, and would be 14.9% without four-phonon scattering. Four-phonon collisions make 44% of the scattering of those that carry the heat.", "Half of the heat is carried by phonons below 389 cm⁻¹, and nine tenths below 651, in a spectrum that reaches 1028 and whose widest gap runs from 737 to 798. Half is carried by free paths of over 0.63 nm, in modes that hold 5.6% of the heat capacity. Half is carried by phonons that are faster than 2.3 km/s, and half by those that live longer than 0.25 ps. These medians follow whichever modes still carry the heat, so more scattering can raise them.", "By frequency, in steps of 100 cm⁻¹ from zero, the shares of the heat are 22, 5, 3, 28, 21, 9, 6 and 1%, with 4% above 800. By branch, counted from the lowest at each wavevector, the first 6 carry 7, 7, 2, 1, 2 and 1%, and the other 54 together 80%.", "These are the 8 modes with the largest shares of the heat on this mesh of 297 wavevectors, each with its number of equivalent wavevectors, its frequency, speed and lifetime, and their joint share: branch 2 at q = (0, 0, 1/3), ×2, 18 cm⁻¹, 1.9 km/s, 10 ps, 3.2%; branch 1 at q = (1/11, 0, 0), ×2, 14 cm⁻¹, 2.2 km/s, 8.2 ps, 2.4%; branch 2 at q = (1/11, 0, 1/3), ×4, 29 cm⁻¹, 2.2 km/s, 1.5 ps, 1.0%; branch 1 at q = (0, 0, 1/3), ×2, 17 cm⁻¹, 1.8 km/s, 3.1 ps, 0.9%; branch 1 at q = (1/11, 1/9, 0), ×4, 19 cm⁻¹, 2.1 km/s, 1.6 ps, 0.7%; branch 50 at q = (1/11, 1/9, 0), ×4, 674 cm⁻¹, 10 km/s, 0.10 ps, 0.7%; branch 1 at q = (0, 1/9, 0), ×2, 12 cm⁻¹, 1.9 km/s, 3.4 ps, 0.7%; branch 2 at q = (1/11, 1/9, 0), ×4, 24 cm⁻¹, 2.3 km/s, 1.2 ps, 0.7%. The modes nearest Γ also stand for the longer waves that the mesh misses, so their shares, and those of the lowest frequencies, depend on the mesh. The four-phonon rates are sampled at random, so the lifetime and share of a mode that is scattered mostly that way can be far off.", "It would be 41% higher without four-phonon scattering, the same with one isotope of each element, and the same by relaxation times, which treat every collision as resisting the flow. Tunnelling between modes gives 67% of it, or 0.52 W/(m K), which is left out of the shares of the heat above. In grains of 100 nm, whose walls scatter every phonon, it is 0.77 W/(m K), or 100% as much. That includes 0.52 W/(m K) of tunnelling, which was calculated again with the walls' scattering added to the modes' widths. Of the heat in those grains, tunnelling aside, half is carried below 389 cm⁻¹ and nine tenths below 652, and the lowest three branches carry 15%. With tunnelling, the conductivity within such a grain is 1.10 W/(m K) along a, 0.60 along b and 0.61 along c. Tunnelling isn't calculated again for the mean values without four-phonon scattering and with one isotope of each element, but is held at 0.52 W/(m K).", "By the fitted force constants, the lowest optical mode at Γ is 33 cm⁻¹, moving the atoms mostly along b, with 55% of its kinetic energy on F (21% on F3 and 17% on F1) and 36% on K; and the lowest mode of the waves that double the cell, at q = (0, 0, 1/2), is 25 cm⁻¹, moving the atoms mostly along b, with 56% of its kinetic energy on F (20% on F1 and 18% on F3) and 35% on K. Under 40 cm⁻¹ the fit can be off by tens of cm⁻¹, and can hide a weak instability. A mode can be low because its atoms are heavy, so these shares needn't show which atom is held most loosely.", "At 600 K its phonons are strongly damped. Heat then also shifts their frequencies, which is left out, and can change the value by a third or more. The widths and the four-phonon share may be too high, and the conductivity too low, since the crystal has stiff bonds, with phonons up to 1028 cm⁻¹, and where such bonds swing, as in a molecular ion, this method can overstate four-phonon scattering.", "A separate calculation of its harmonic spectrum, by frozen waves, found no imaginary mode at its own wavevectors."]}, "run_times": {"this_property": ["Drawing of randomly displaced supercells: 2 s on 4 vCPUs (Intel Xeon).", "r²SCAN single point, 52 runs: from 4 s (80 atoms, 3 k-points) to 20 s (100 atoms, 2 k-points) on 16 vCPUs, summing to 8.0 min.", "r²SCAN single point, 22 runs: from 20 s to 34 s (both of those: 60 atoms, 4 k-points) on 4 vCPUs (Intel Xeon), summing to 9.8 min.", "r²SCAN DFPT permittivity and Born charges with their ground state (20 atoms, 40 k-points, further k-points of its own for the field's response): 26 s on 16 vCPUs (Intel Xeon).", "phono3py and FourPhonon, phonon Boltzmann transport with three-phonon scattering and randomly sampled four-phonon processes, after a fit of force constants to given forces (20 atoms, 297 three-phonon q-points): 7.3 min on 16 vCPUs (AMD EPYC).", "Together these used 4.9 vCPU-hours."]}}